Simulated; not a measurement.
{"formula": "BaY2Si3O10", "space_group": "P2_1/m", "property": "orbital make-up of the electronic states", "method": {"name": "r²SCAN, with Löwdin's projections of the states", "program": "our DFT code", "known_error": "In our tests on 61 crystals, our DFT code and VASP agreed within 0.05 eV on a centre and 1 point on a share nine times in ten, but another choice of orbitals often changes a share by 10 to 60% of itself, and typically moves a centre by 0.1 eV, or by 0.3 for an early metal's d and 0.7 for a metal's p."}, "notes": ["Our DFT code projects the states on free atoms' orbitals, made orthogonal by Löwdin's method, and our own script averages over energy, so counts and shares are approximate.", "A shell's centre is the mean energy of the middle 80% of its filled states, over all its element's atoms, and its marks are the means around their 10% and 90% points. Its count includes its share of the bonds, so a formally empty shell has one too.", "What a shell has below the lowest energy that is counted, as in the 2s bands of N, O and F, is left out, so its count can be short.", "Energies are from the valence-band top, and states are counted down to −12 eV, or −17 for Ba 5p. A shell may have gaps between its marks, so its centre is a mean and needn't be a level. Weight in a distant band can pull a mark far out, and the centre too.", "The shares of the highest filled and the lowest empty state are means over any states that are degenerate with them. Those within 0.3 eV can differ, since a flatter band nearby can outweigh that state.", "The empty d shell of Ba is projected on for the shares, and not for the counts.", "The d shells of Ba and Y are wide enough to take in part of the neighbours' states, so their weight in the filled states can be too high.", "These states are calculated without spin–orbit coupling, which would split Ba 5p.", "The remaining notes are on the crystal's structure and ground state.", "The gap in r²SCAN is typically 20 to 30% too narrow, by our tests."], "caution": "Some of these results are doubtful; see the notes after them.", "values": {"filled_shells": {"Ba 5p": {"electrons_per_atom": 5.9, "centre_eV": -10.32, "lower_mark_eV": -10.4, "upper_mark_eV": -9.5}, "Y 4d": {"electrons_per_atom": 1.1, "centre_eV": -2.76, "lower_mark_eV": -4.9, "upper_mark_eV": -0.9}, "Si 3p": {"electrons_per_atom": 0.9, "centre_eV": -3.96, "lower_mark_eV": -6.4, "upper_mark_eV": -1.9}, "O 2p": {"electrons_per_atom": 5.1, "centre_eV": -2.27, "lower_mark_eV": -5.2, "upper_mark_eV": -0.4}}, "shares_within_0.3_eV_of_the_valence_band_top_percent": {"O 2p": 95, "Y 4d": 2, "Ba 5d": 1, "Si 3p": 1, "the rest": 2}, "shares_within_0.3_eV_of_the_conduction_band_bottom_percent": {"Ba 5d": 8, "O 2p": 3, "Y 4d": 3, "Si 3p": 2, "the rest": 85}, "shares_of_the_highest_filled_state_percent": {"O 2p": 97, "Y 4d": 1, "Si 3p": 1, "the rest": 1}, "shares_of_the_lowest_empty_state_percent": {"Ba 5d": 5, "Si 3p": 1, "O 2p": 1, "Y 4d": 1, "the rest": 92}}, "structure": {"cell": {"a": 5.415, "b": 12.197, "c": 6.867, "beta": 106.5}, "sites": [["Ba", "2e", 0.2381, 0.25, 0.4828], ["Y", "4f", 0.1581, 0.5989, 0.1843], ["Si", "2e", 0.4179, 0.25, 0.012], ["Si", "4f", 0.3044, 0.5615, 0.7134], ["O", "2e", 0.1249, 0.25, 0.8658], ["O", "2e", 0.628, 0.25, 0.8859], ["O", "4f", 0.1033, 0.5506, 0.8514], ["O", "4f", 0.1635, 0.6228, 0.5033], ["O", "4f", 0.4326, 0.0547, 0.6901], ["O", "4f", 0.4523, 0.1427, 0.1614]], "relaxed_in": "r²SCAN", "starting_structure": "a measured one from the Crystallography Open Database"}, "ground_state": {"method": "r²SCAN", "program": "our DFT code", "energy_above_hull_meV_per_atom": 0, "magnetic_order": "none"}, "notes_on_the_results": {"notes": ["The highest energy at which Ba 5p holds most of the states is −10.16 eV, and the next band begins 2.35 eV above that.", "The rest of the states lies in shells that aren't named, such as most elements' outer s, or in no orbital, as between the atoms. At the conduction-band bottom it is so large that the named shells are a poor description. Most metals' empty p shells aren't projected on, so their neighbours' counts and shares take in part of that weight."]}, "run_times": {"this_property": ["Our DFT code, r²SCAN single point with density of states, 2 runs (32 atoms, 60 k-points, 495-point k-mesh for the density of states): 44 to 48 s each on 16 vCPUs (AMD EPYC).", "Of these, the runs added for the analysis of the shells used 12 vCPU-minutes.", "Of these, the runs added for the analysis of the band edges used 13 vCPU-minutes."]}}